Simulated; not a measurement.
{"formula": "C8H18Cl2Cu2S2", "space_group": "P2_1/c", "property": "Bader charges", "method": {"name": "r²SCAN+rVV10, with Bader's analysis of the density", "program": "our DFT code", "known_error": "In our tests on over 100 crystals, our DFT code's and VASP's mean charges of an element differed by 0.01 e in the median, and by about 0.3 e at most, in perchlorates, where our DFT code's match a calculation with all the electrons."}, "notes": ["Sites are numbered by element in the order of the structure's list, and are given only where an element's atoms differ by 0.05 e or more.", "A Bader charge is not an oxidation state: in a salt it's usually smaller, and in an alloy it also counts how the atoms share the space.", "Our own script averages the atoms' charges, and gives any maximum of the density on a bond between two like atoms of a non-metal or metalloid to those atoms.", "The remaining notes are on the crystal's structure and ground state.", "r²SCAN binds monovalent Cu in halides too weakly against divalent Cu and the metal, by 0.3 to 0.5 eV for each Cu atom in our tests against measurement. So it makes the real CuCl, CuBr and CuI unstable, and halides with less Cu too stable.", "r²SCAN+rVV10 puts Cu's and Ag's filled d levels too high, so such a compound's gap is typically 0.6 to 1.1 eV too narrow, and can close."], "structure": {"cell": {"a": 8.848, "b": 6.625, "c": 11.463, "beta": 117.24}, "sites": [["Cu", "4e", 0.0118, 0.0306, 0.1492], ["C", "4e", 0.2356, 0.6263, 0.2216], ["C", "4e", 0.2901, 0.6424, 0.9447], ["C", "4e", 0.3483, 0.0376, 0.8104], ["C", "4e", 0.4407, 0.5502, 0.9348], ["H", "4e", 0.1352, 0.5641, 0.1309], ["H", "4e", 0.2285, 0.5298, 0.9784], ["H", "4e", 0.2755, 0.1411, 0.8394], ["H", "4e", 0.3057, 0.7375, 0.1952], ["H", "4e", 0.3279, 0.7297, 0.5122], ["H", "4e", 0.4026, 0.1235, 0.7574], ["H", "4e", 0.3968, 0.0603, 0.3551], ["H", "4e", 0.4528, 0.5247, 0.3983], ["H", "4e", 0.5118, 0.6657, 0.9124], ["S", "4e", 0.1186, 0.7316, 0.7903], ["Cl", "4e", 0.1833, 0.1303, 0.0533]], "relaxed_in": "r²SCAN+rVV10", "starting_structure": "a measured one from the Crystallography Open Database"}, "values": {"mean_charges_e": {"Cu": 0.58, "C": -0.05, "H": 0.04, "S": -0.07, "Cl": -0.69}, "charges_of_unlike_sites_e": {"C1": -0.09, "C2": -0.11, "C3": -0.02, "C4": 0.02, "H1": 0.06, "H2": 0.07, "H3": 0.03, "H4": 0.06, "H5": 0.06, "H6": 0.03, "H7": 0.03, "H8": 0.02, "H9": 0.02}, "mean_basin_volumes_Å3": {"Cu": 14.2, "C": 8.7, "H": 5.8, "S": 18.3, "Cl": 29.4}}, "ground_state": {"method": "r²SCAN+rVV10", "program": "our DFT code", "energy_above_hull_meV_per_atom": 32, "magnetic_order": "none"}, "run_times": {"this_property": ["Our DFT code, r²SCAN+rVV10 single point with Bader charges (64 atoms, 72 k-points): 32 s on 16 vCPUs (AMD EPYC)."]}}